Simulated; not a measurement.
{"formula": "Na2Se", "space_group": "Fm-3m", "property": "band gap", "method": {"name": "HSE06, without phonons or spin–orbit coupling, but for the values that name the coupling", "program": "dft", "known_error": "In our tests on 150 semiconductors to which it gave 1 to 4 eV, HSE06 missed the measured gap by 0.3 eV on average, and was up to about 1 eV too narrow in ionic ones."}, "notes": ["The change that spin–orbit coupling makes to the gap is from HSE06 made self-consistent with it.", "In our tests on 16 gaps under 4 eV, HSE06 with the coupling was 0.2 eV narrower than measured on average, and it can be 1 eV narrower in an ionic crystal."], "caution": "The crystal's structure or ground state is in some doubt; see the notes after the results.", "values": {"band_gap_eV": 3.05, "gap_type": "direct", "valence_top_at": "Γ", "conduction_bottom_at": "Γ", "least_direct_gap_eV": 3.05, "band_gap_with_spin_orbit_eV": 2.92, "least_direct_gap_with_spin_orbit_eV": 2.92}, "structure": {"cell": {"a": 6.751}, "sites": [["Na", "8c", 0.25, 0.25, 0.25], ["Se", "4a", 0, 0, 0]], "relaxed_in": "r²SCAN+rVV10", "starting_structure": "a measured one from the Crystallography Open Database"}, "ground_state": {"method": "r²SCAN+rVV10", "program": "dft", "energy_above_hull_meV_per_atom": 0, "band_gap_eV": 2.63, "magnetic_order": "none"}, "notes_on_the_results": {"notes": ["The remaining notes are on the crystal's structure and ground state.", "Learned potentials relaxed some other structures of this formula and put them higher, and DFT didn't calculate them, so one may still be lower."]}, "run_times": {"this_property": ["HSE06 single point with band energies (3 atoms, 5×5×5 k-mesh, bands at 2 k-points): 6 s on 16 vCPUs (AMD EPYC).", "r²SCAN+SOC single point with band energies (3 atoms, 4×4×4 k-mesh, with a search for the band edges over many further k-points): 5 s on 4 vCPUs (AMD EPYC).", "HSE06+SOC single point (3 atoms, 5×5×5 k-mesh): 19 s on 16 vCPUs (AMD EPYC).", "r²SCAN single point, 2 runs (3 atoms): 4 s (5×5×5 k-mesh) and 5 s (8×8×8 k-mesh) on 4 vCPUs (AMD EPYC).", "r²SCAN single point with band energies, 2 runs (3 atoms, 5×5×5 k-mesh): 5 s (bands at 9 k-points) and 6 s (bands at 47 k-points) on 4 vCPUs (AMD EPYC).", "Together these used 8.3 vCPU-minutes."]}}